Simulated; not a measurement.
{"formula": "SrMgZn2Ge2", "space_group": "P-3m1", "property": "electric field gradients and quadrupole couplings", "method": {"name": "r²SCAN", "program": "dft", "known_error": "In our tests on 74 crystals, 83 quadrupole couplings of various elements lay typically 10% from the measured ones, and within 25% four times in five, though small ones can be far off."}, "notes": ["The gradients are for atoms at rest. Vzz is the tensor's principal value of largest size. A coupling is the size of eQVzz/h, for the isotope's tabulated quadrupole moment Q (Stone, IAEA, INDC(NDS)-0833, 2021)."], "caution": "Some of these results are doubtful; see the notes after them.", "values": {"sites": {"Sr": {"Vzz_1e21_V_per_m2": -0.05, "asymmetry": 0.0, "isotope": "87Sr", "quadrupole_coupling_size_MHz": 0.34, "highest_NQR_line_MHz": 0.057}, "Mg": {"Vzz_1e21_V_per_m2": 0.08, "asymmetry": 0.0, "isotope": "25Mg", "quadrupole_coupling_size_MHz": 0.408, "highest_NQR_line_MHz": 0.122}, "Zn": {"Vzz_1e21_V_per_m2": 8.93, "asymmetry": 0.0, "Vzz_axis": "along c", "isotope": "67Zn", "quadrupole_coupling_size_MHz": 26.3, "highest_NQR_line_MHz": 7.9}, "Ge": {"Vzz_1e21_V_per_m2": 0.06, "asymmetry": 0.0, "isotope": "73Ge", "quadrupole_coupling_size_MHz": 0.303, "highest_NQR_line_MHz": 0.051}}}, "structure": {"cell": {"a": 4.271, "c": 7.896}, "sites": [["Sr", "1a", 0, 0, 0], ["Mg", "1b", 0, 0, 0.5], ["Zn", "2d", "1/3", "2/3", 0.3124], ["Ge", "2d", "1/3", "2/3", 0.7319]], "relaxed_in": "r²SCAN", "starting_structure": "a calculated one from the Alexandria database"}, "ground_state": {"method": "r²SCAN", "program": "dft", "energy_above_hull_meV_per_atom": 43, "magnetic_order": "none"}, "notes_on_the_results": {"notes": ["At Sr, Mg and Ge, a coarser mesh of k-points may change the gradient by up to a quarter, or by 0.04 × 10²¹ V/m² where it is small."]}, "run_times": {"this_property": ["r²SCAN single point with electric field gradients (6 atoms, 3,600 k-points): 13 s on 16 vCPUs (AMD EPYC).", "r²SCAN single point with electric field gradients (6 atoms, 1,800 k-points): 21 s on 4 vCPUs (AMD EPYC).", "Together these used 4.9 vCPU-minutes."]}}